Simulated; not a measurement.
{"formula": "Ta4NiSi", "space_group": "P4/mcc", "property": "Bader charges", "method": {"name": "r²SCAN, with Bader's analysis of the density", "program": "our DFT code", "known_error": "In our tests on over 100 crystals, our DFT code's and VASP's mean charges of an element differed by 0.01 e in the median, and by about 0.3 e at most, in perchlorates, where our DFT code's match a calculation with all the electrons."}, "notes": ["A Bader charge is not an oxidation state: in a salt it's usually smaller, and in an alloy it also counts how the atoms share the space.", "Our own script averages the atoms' charges, and gives any maximum of the density on a bond between two like atoms of a non-metal or metalloid to those atoms.", "Electrons between the atoms, as in an electride, count as an atom's unless the density has a maximum there.", "The values leave out spin–orbit coupling."], "caution": "The crystal's structure or ground state is in some doubt; see the notes after the results.", "structure": {"cell": {"a": 6.214, "c": 4.899}, "sites": [["Ta", "8m", 0.1542, 0.3347, 0], ["Ni", "2a", 0, 0, 0.25], ["Si", "2c", 0.5, 0.5, 0.25]], "relaxed_in": "r²SCAN", "starting_structure": "a calculated one, made by putting other elements into a structure from the Materials Project or the Crystallography Open Database and relaxing it with the learned potential PET-OMat"}, "values": {"mean_charges_e": {"Ta": 0.66, "Ni": -1.35, "Si": -1.29}, "mean_basin_volumes_Å3": {"Ta": 16.1, "Ni": 14.1, "Si": 16.3}}, "ground_state": {"method": "r²SCAN", "program": "our DFT code", "energy_above_hull_meV_per_atom": 53, "magnetic_order": "none"}, "notes_on_the_results": {"notes": ["The remaining notes are on the crystal's structure and ground state.", "The crystal lies 53 meV per atom above another structure of this formula, one from OQMD in space group I422."]}, "run_times": {"this_property": ["Our DFT code, r²SCAN single point with Bader charges (12 atoms, 448 k-points): 70 s on 4 vCPUs (AMD EPYC)."]}}